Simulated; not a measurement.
{"property": "binding of a point defect to a dislocation", "host": "GaP", "host_structure": "zinc-blende", "dislocation": "Lomer edge dislocation", "burgers_vector": "1/2⟨110⟩, 3.86 Å long", "line": "⟨110⟩", "glide_plane": "{001}", "core": "Ga core", "form": "5/7 ring (rings as seen along the line)", "defect": "N in place of P", "series": ["Substitutes for P, and its vacancy, at the Lomer edge dislocation (Ga core) in GaP, by defect", "N in place of P at the dislocations of GaP, by dislocation"], "definition": "The defect's energy in the perfect crystal less that at its best place found at the core, each over the same cell without it, so that a positive value means attraction. The defect is defined by the atoms added and removed, and may take any shape. The main value has the Fermi level at the middle of each method's own gap, and on each side the charge that HSE06 makes stable there, among those found. The cores' own bands keep their filling.", "cell": "A periodic cell of 560 atoms, 15.4 Å long along the line, has two straight dislocations of opposite sign. Each lies 19 Å from the nearest other, and the cell was strained to cancel its mean stress, except along the line. The two cores are chemically unlike, and can carry opposite charges, which shifts each one's electrostatic potential. One dislocation takes the defect.", "method": "Plane-wave PAW DFT in our DFT code, at 0 K, with no vibrations or spin–orbit coupling. Every run has a cutoff of 330 eV (the middle of its fade, and below the program's default for many elements) and Gaussian smearing of 0.01 eV. r²SCAN relaxed the structures, at its own lattice. The values in HSE06 and a dielectric-dependent r²SCAN hybrid (10.7% exact exchange, which is 1/ε∞ in r²SCAN) are single points on those. Each supercell's energy follows our DFT code's search for lower electronic states, magnetic ones included. The reference is a perfect supercell of 576 atoms with the same length along the line. Forces are under 0.02 eV/Å, at the k-point (¼, ¼, ¼). Charged cells have Kumagai and Oba's correction, with r²SCAN's static permittivity (a mean of 11.4), and the two cells are aligned by the potential at the atoms farthest from the cores. A charge counts only where our own test finds its carriers bound to the defect, and not spread through the cell or along a core. A carrier that only a hybrid's own relaxation would trap is missed.", "search": "At the core the learned potential PET-MAD made 54 relaxations, from unlike sites and from random leaps. At each charge of the main search another learned potential relaxed 34 starts. DFT relaxed 20 structures: the lowest of those and some sites picked for their strain or bonding, and at other charges its own lowest and some with a bond opened. The perfect crystal was searched likewise, with 5 in DFT.", "known_errors": "This kind of calculation missed its small check against measurements. In Si, r²SCAN binds neutral O 44% and neutral B 90% more strongly than measured, and neutral Au 53% more weakly, though measurements average over sites. A weaker check of sites, mostly against images of nitride alloys, passed with 9 of 10: in eight cases in GaN, AlN and diamond (four from one experiment) r²SCAN puts the solute on the observed side of the core, as its size alone would, and in GaN it picks the dislocation that gathers more Al, but not the one that gathers more Mg. Binding energies in other hosts, and the charge levels, are unchecked. In 15 repeats, a cell with 1.8 times the atoms changed r²SCAN's binding by 0.025 eV (3%) on average, and by up to 0.08 eV (20%) for a charged dopant in GaAs. In 5, a longer line changed it by 0.016 eV (1%) on average. In 29 random cases, two searches from different seeds, one twice as wide and neither with exchanges of atoms, gave main values within 0.05 eV in 25. For a vacancy and an interstitial in SiC they differed by 0.6 and 0.7 eV (19 and 66%). In 6 cases the energy at some charge differed by over 0.1 eV, so the other charges and the levels are less sure. On 67 bindings in 14 semiconductors, r²SCAN in VASP differed by 0.024 eV (2%) on average, and at most by 0.18 eV (43%), for Cu in InP. That leaves out five in which VASP ended in another spin state, and those in which it gave no value. In 58 tests of r²SCAN, PBEsol and RPBE on small cells, these settings gave forces within 0.5% of those at 600 eV with the default cores.", "doubts": ["Some of these results are doubtful; see the notes after them."], "charge": {"at_the_core": 0, "in_the_perfect_crystal": 0}, "binding_energy_eV": {"r²SCAN": 1.01, "HSE06": 1.03, "dielectric-dependent r²SCAN hybrid": 1.05}, "by_charge": {"+2": {"r²SCAN at the core": "4 Ga at 1.99 Å, 0.0 μB", "r²SCAN in the perfect crystal": "leaves holes in a band"}, "+1": {"r²SCAN at the core": "4 Ga at 1.96–2.08 Å, 1.0 μB", "r²SCAN in the perfect crystal": "not calculated"}, "0": {"r²SCAN at the core": "4 Ga at 1.97–2.02 Å, 0.0 μB", "r²SCAN in the perfect crystal": "4 Ga at 2.05–2.06 Å, 0.0 μB", "binding_eV": {"r²SCAN": 1.01, "HSE06": 1.03}}, "−1": {"r²SCAN at the core": "not calculated", "r²SCAN in the perfect crystal": "4 Ga at 2.04–2.05 Å, 1.0 μB"}, "−2": {"r²SCAN at the core": "leaves electrons in a band", "r²SCAN in the perfect crystal": "4 Ga at 2.04–2.05 Å, 0.0 μB, and metastable, as freeing carriers to a band gains 0.22 eV"}}, "charge_levels": {"about": "Transitions between the charges that count, in eV above the perfect crystal's valence edge, so with no shallow, hydrogen-like ones. HSE06 has only the charges that r²SCAN makes stable, or nearly so, in or near its gap, at the core or in the crystal. The core's are given only within the window in which the clean core stays neutral, as judged by the clean array's bands and by opening a bond to trap two carriers.", "r²SCAN": {"crystal's_gap": 1.85, "in_the_perfect_crystal": "none found", "window": [0.34], "at_the_core": "none found", "binding_eV_with_the_Fermi_level_at_the_window's_ends": [1.01, 1.01]}, "HSE06": {"crystal's_gap": 2.23, "in_the_perfect_crystal": "none found", "window": [0.5, 1.59], "at_the_core": {"+2/0": 0.56}, "binding_eV_with_the_Fermi_level_at_the_window's_ends": [1.03]}}, "by_place": {"about": "r²SCAN's binding at each unlike place that it relaxed, with the charge 0 there and in the perfect crystal. ", "columns": ["x from the core's middle (Å)", "y", "the clean site's volume (% over the crystal's)", "nearest atoms", "binding (eV)"], "rows": [[0.0, -5.7, -7.2, "4 Ga at 1.97–2.02 Å", 1.01], [1.7, -3.1, -6.3, "4 Ga at 1.94–2.05 Å", 1.0], [9.5, -8.2, -0.1, "4 Ga at 2.03–2.06 Å", 0.03, "between the dislocations"], [2.8, -0.1, 2.2, "4 Ga at 2.04–2.17 Å", -0.23], [-6.3, 0.4, 1.6, "3 Ga at 1.91–1.92 Å", -0.25], [0.6, 2.8, 24.3, "3 Ga at 1.94–1.99 Å", -1.05]]}, "structures_in_r²SCAN": {"about": "Of the main states. Atoms are given in Å from the guest, with z along the line, and at the core y normal to {001}. The crystal's nearest neighbours are 2.36 Å apart. A Löwdin charge depends on its basis, and suits only a comparison of the two places.", "clean_core": {"period_ang": 3.86, "in_7.71_ang_of_line": {"rings_of_3_4_5_or_7_atoms": {"5": 4, "7": 4}, "atoms_without_their_four_usual_neighbours": {"Ga bonded to 1 Ga and 3 P": 4}}, "shortest_and_longest_bonds_ang": {"Ga–P": [2.27, 2.62], "Ga–Ga": [2.42, 2.42]}, "least_and_greatest_bond_angle_deg": [99, 133]}, "at_the_core": {"ang_from_the_core's_middle": 5.7, "side": "the extra half-plane's (compressed)", "clean_site's_Voronoi_volume_percent_over_the_crystal's": -7.2, "clean_site's_neighbours": {"Ga": 4}, "nearest_atoms": "4 Ga at 1.97–2.02 Å", "ang_off_its_site": 0.0, "host_atoms_that_moved_over_0.3_bonds": 0, "Lowdin_charge_e": -0.74, "moment_added_to_the_cell_muB": 0.0, "atoms": ["N 0.00 0.00 0.00", "Ga -1.66 -1.07 0.00", "Ga 1.66 -1.07 0.00", "Ga 0.00 1.13 1.67", "Ga 0.00 1.13 -1.67", "P -1.88 -2.47 -1.88", "P 1.88 -2.47 1.88", "P -1.88 -2.47 1.88", "P 1.88 -2.47 -1.88", "P -3.66 0.13 0.00", "P 3.67 0.13 0.00", "P 1.72 2.65 -1.87", "P 1.72 2.65 1.87", "P -1.72 2.65 -1.87", "P -1.72 2.65 1.87", "P 0.00 0.03 -3.77", "P 0.00 0.03 3.77", "Ga 1.21 3.98 0.00", "Ga -1.21 3.98 0.00"]}, "in_the_perfect_crystal": {"nearest_atoms": "4 Ga at 2.05–2.06 Å", "ang_off_its_site": 0.0, "host_atoms_that_moved_over_0.3_bonds": 0, "Lowdin_charge_e": -0.72, "moment_added_to_the_cell_muB": 0.0, "relaxation_volume_from_the_cell's_pressure_ang3": -21.8, "atoms": ["N 0.00 0.00 0.00", "Ga 1.94 0.68 0.00", "Ga 0.00 -2.05 0.00", "Ga -0.97 0.68 1.68", "Ga -0.97 0.68 -1.68", "P 1.09 -3.07 -1.89", "P 1.09 -3.07 1.89", "P 3.26 0.00 1.89", "P 3.26 0.00 -1.89", "P -3.26 0.00 1.88", "P -3.26 0.00 -1.88", "P -1.08 3.07 1.88", "P -1.08 3.07 -1.88", "P -2.17 -3.07 0.00", "P 2.17 3.07 0.00", "P 0.00 0.00 3.78", "P 0.00 0.00 -3.78"]}}, "notes_on_the_results": {"doubts": ["So whatever happens over about 5 Å from a core may owe more to the cell than to a lone dislocation."]}, "run_times": ["r²SCAN relaxation of the host alone in the dipole's cell, with a search for lower electronic states, in our DFT code (560 atoms): 37 s on one H200.", "a search of a defect's sites and shapes, with the learned potential PET-MAD, 2 runs (560 to 576 atoms): 265 to 355 s each on 16 vCPUs (AMD EPYC).", "r²SCAN relaxation of the defect in the dipole's cell, with a search for lower electronic states, in our DFT code, 20 runs (560 atoms): 41 to 116 s each on one H100.", "relaxations with a learned potential, and not DFT, 8 runs (560 to 576 atoms): 5 to 9 s each on one shared H100.", "HSE06 single point of the defect in the dipole's cell, with a search for lower electronic states, in our DFT code, 3 runs (560 atoms): 89 to 93 s each on one H100.", "HSE06 single point of the host alone in the dipole's cell, with a search for lower electronic states, in our DFT code (560 atoms): 84 s on one H200.", "r²SCAN relaxation of carriers that the clean core traps, in the dipole's cell, with a search for lower electronic states, in our DFT code (560 atoms): 41 s on one H200.", "HSE06 single point of carriers that the clean core traps, in the dipole's cell, with a search for lower electronic states, in our DFT code (560 atoms): 81 s on one H100.", "r²SCAN relaxation of carriers that the clean core traps, in the dipole's cell, with a search for lower electronic states, in our DFT code (560 atoms): 63 s on one H100.", "dielectric-dependent r²SCAN hybrid single point of the defect in the dipole's cell, with a search for lower electronic states, in our DFT code (560 atoms): 111 s on one H100.", "dielectric-dependent r²SCAN hybrid single point of the host alone in the dipole's cell, with a search for lower electronic states, in our DFT code (560 atoms): 104 s on one H200.", "r²SCAN relaxation of the host alone in the perfect supercell, with a search for lower electronic states, in our DFT code (576 atoms): 35 s on one H200.", "r²SCAN relaxation of the defect in the perfect supercell, with a search for lower electronic states, in our DFT code, 5 runs (576 atoms): 45 to 160 s each on one H100.", "HSE06 single point of the defect in the perfect supercell, with a search for lower electronic states, in our DFT code, 3 runs (576 atoms): 93 to 228 s each on one H100.", "HSE06 single point of the host alone in the perfect supercell, with a search for lower electronic states, in our DFT code (576 atoms): 79 s on one H200.", "dielectric-dependent r²SCAN hybrid single point of the defect in the perfect supercell, with a search for lower electronic states, in our DFT code (576 atoms): 127 s on one H100.", "dielectric-dependent r²SCAN hybrid single point of the host alone in the perfect supercell, with a search for lower electronic states, in our DFT code (576 atoms): 112 s on one H200."]}